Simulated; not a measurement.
{"formula": "Fe3Te2", "space_group": "Ibam", "property": "electric field gradients and quadrupole couplings", "method": {"name": "r²SCAN+rVV10", "program": "dft", "known_error": "In our tests on 74 crystals, none a known magnet or with a U, 83 quadrupole couplings lay typically 10% from the measured ones, but small ones can be far off, and in four salts with nearly degenerate d orbitals Fe's Mössbauer splittings were mostly 1.6 to 3 times too large."}, "notes": ["The gradients are for atoms at rest. Vzz is the tensor's principal value of largest size. A site's number counts its element's sites in the structure's order.", "Spin–orbit coupling is left out, which can move the gradients at and beside Te. In our tests it moved some heavy elements' by next to nothing, and Bi's in Bi₂Se₃ by over half.", "The gradients are those of the magnetic state, whose order, uneven filling of the orbitals or slight distortion can give a site a gradient or an asymmetry that the structure's symmetry forbids. Where it makes a site's atoms differ, the largest is given.", "The remaining notes are on the crystal's structure and ground state.", "r²SCAN+rVV10 can give a metal moments that are too large, or that the real one lacks, and can choose the wrong order.", "r²SCAN puts the magnetic metals Cr, Fe and Co too low in energy beside many of their compounds, so this crystal's energy above the hull may be too high."], "caution": "Some of these results are doubtful; see the notes after them.", "structure": {"cell": {"a": 6.235, "b": 14.088, "c": 4.691}, "sites": [["Fe", "4a", 0, 0, 0.25], ["Fe", "8j", 0.1416, 0.4439, 0], ["Te", "8j", 0.2402, 0.1365, 0]], "relaxed_in": "r²SCAN+rVV10", "starting_structure": "a calculated one from the Alexandria database"}, "values": {"sites": {"Fe1": {"Vzz_1e21_V_per_m2": 8.57, "asymmetry": 0.84, "Vzz_axis": "along b"}, "Fe2": {"Vzz_1e21_V_per_m2": 4.4, "asymmetry": 0.88, "Vzz_axis": "along b"}, "Te": {"Vzz_1e21_V_per_m2": -4.18, "asymmetry": 0.43}}}, "ground_state": {"method": "r²SCAN+rVV10", "program": "dft", "energy_above_hull_meV_per_atom": 70, "magnetic_order": "antiferromagnetic"}, "notes_on_the_results": {"notes": ["By Löwdin's projections, Fe1's d orbitals hold 6.79 electrons, and dxy + dx²−y² − (dxz + dyz)/2 − dz² is +0.24, with z along the axis of Vzz; Fe2's d orbitals hold 6.72 electrons, and dxy + dx²−y² − (dxz + dyz)/2 − dz² is +0.09, with z along the axis of Vzz. These counts move charge from anions to cations, so they compare only between sites with like neighbours, and to about 0.03 electron. A positive imbalance makes Vzz more positive, but uneven p orbitals, which aren't counted, often outweigh it.", "At Te, a coarser mesh of k-points may change the gradient by up to a quarter, or by 0.04 × 10²¹ V/m² where it is small.", "Where the asymmetry is near 1, Vzz's sign and axis say little.", "The remaining notes are on the crystal's structure and ground state.", "Another structure of this formula, one built by analogy in space group P2_1/m, lies 12 meV per atom below the crystal."]}, "run_times": {"this_property": ["r²SCAN+rVV10 single point with electric field gradients, 2 runs (20 atoms, spin-polarised): 58 s (216 k-points) and 90 s (480 k-points) on 16 vCPUs (Intel Xeon).", "r²SCAN+rVV10 single point (20 atoms, 216 k-points, spin-polarised): 88 s on 16 vCPUs (Intel Xeon).", "Together these used 63 vCPU-minutes."]}}